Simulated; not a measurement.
{"material": "amorphous Hf₈₉Ta₁₁ oxide", "nominal_atomic_percent": {"Hf": 29.13, "O": 67.27, "Ta": 3.6}, "how_its_cells_were_made": "The learned potential PET-MAD-S 1.6 cooled 6 melts of about 100 atoms (starting temperature 4100 to 4400 K) at 91 to 97 K/ps, with its pressure corrected to DFT's, to 45% of their starting temperature, and then to 300 K in a few ps. VASP, in r²SCAN+rVV10 without spin, then relaxed each glass's atoms and volume at 0 K. Springs kept the hot anions from pairing. So fast a quench leaves more disorder than a real glass has, and the composition may really crystallise or unmix.", "cell": "Number 2 of 6. One cell's values scatter about the glass's.", "atoms_in_the_cell": {"Hf": 29, "O": 68, "Ta": 4}, "structure": {"method": "A learned potential's quench, last relaxed in r²SCAN+rVV10 by our DFT code.", "cubic_cell_side_angstrom": 10.69, "positions_angstrom": {"Hf": [[6.95, 8.6, 2.56], [1.42, 0.68, 2.92], [1.07, 4.17, 5.81], [8.17, 5.88, 5.92], [4.32, 5.55, 10.14], [9.39, 10.13, 3.79], [5.19, 8.42, 10.54], [6.94, 10.38, 5.72], [6.99, 0.14, 9.38], [9.91, 8.51, 7.22], [8.03, 7.46, 9.39], [3.89, 3.48, 2.62], [0.75, 4.01, 2.28], [7.24, 2.91, 5.24], [3.45, 6.82, 2.48], [5.58, 7.51, 7.31], [8.74, 2.89, 0.24], [9.3, 9.74, 0.6], [3.63, 1.9, 5.81], [10.6, 0.89, 6.6], [3.84, 0.77, 0.1], [6.31, 1.06, 2.53], [5.87, 2.76, 8.11], [6.75, 4.62, 2.44], [4.0, 9.6, 4.81], [4.14, 5.28, 5.52], [2.55, 8.32, 7.72], [0.4, 5.77, 9.6], [2.53, 3.3, 8.57]], "O": [[5.64, 8.88, 5.9], [9.78, 6.8, 8.34], [1.47, 7.59, 9.4], [2.6, 4.97, 2.07], [10.51, 6.12, 3.31], [3.29, 3.45, 4.54], [8.79, 9.31, 8.97], [2.01, 5.77, 4.78], [9.57, 7.28, 0.06], [0.51, 9.08, 4.09], [0.2, 5.45, 0.9], [7.39, 8.56, 0.41], [3.28, 9.8, 6.69], [3.41, 9.56, 9.88], [7.74, 2.71, 9.05], [2.1, 2.45, 2.35], [9.07, 10.12, 6.14], [6.01, 5.97, 6.04], [4.73, 5.46, 3.54], [1.55, 2.21, 6.47], [8.5, 0.77, 10.58], [4.67, 4.14, 8.84], [5.12, 4.63, 1.13], [7.67, 7.4, 7.3], [2.54, 10.34, 1.47], [2.38, 4.99, 9.77], [10.2, 1.86, 8.36], [3.51, 7.21, 0.44], [5.39, 3.23, 6.11], [7.88, 10.45, 2.19], [7.26, 2.66, 1.56], [9.0, 2.27, 6.22], [9.37, 4.47, 9.6], [7.53, 6.58, 2.64], [10.39, 0.03, 2.08], [0.65, 9.88, 7.48], [2.92, 4.39, 6.84], [5.49, 1.48, 9.66], [7.6, 1.08, 4.31], [3.73, 7.08, 6.43], [7.54, 4.16, 7.05], [2.97, 8.06, 4.0], [7.76, 8.98, 4.38], [6.22, 6.54, 9.86], [6.18, 9.01, 8.79], [3.9, 1.94, 7.75], [9.25, 8.4, 2.31], [10.39, 2.73, 1.22], [0.04, 0.84, 4.52], [2.82, 0.5, 4.37], [0.31, 3.58, 4.13], [4.51, 1.71, 1.76], [0.43, 9.68, 10.52], [1.56, 7.72, 1.85], [4.15, 7.33, 8.79], [5.21, 7.78, 1.93], [1.08, 7.56, 6.52], [5.65, 10.32, 0.52], [8.45, 4.8, 1.33], [5.53, 9.97, 3.35], [5.18, 0.71, 5.38], [7.79, 4.58, 4.32], [6.85, 0.81, 7.45], [9.63, 7.3, 5.43], [2.59, 2.1, 10.14], [9.84, 4.78, 6.34], [0.64, 4.19, 8.1], [5.86, 2.98, 3.53]], "Ta": [[9.39, 6.49, 1.81], [9.32, 3.46, 7.89], [0.77, 7.32, 4.6], [1.91, 8.75, 0.33]]}}, "density": {"method": "The volume that VASP's r²SCAN+rVV10 gave after the learned potential's quench.", "known_error": "It was 4% from the measured density (root mean square) in 45 oxide glasses and dense films.", "g_per_cm3": 9.5}, "thermal_conductivity": {"method": "Calculated by the harmonic theory of Allen and Feldman, in r²SCAN+rVV10 without spin, by our plane-wave PAW DFT code. That relaxed the cell's atoms again at its volume, to 0.003 eV/Å, and found its force constants by perturbation theory, at 500 eV and Γ. They were interpolated to 4×4×4 wavevectors, with the long-ranged forces of the Born charges. A mode's diffusivity sums its couplings to the others by the heat flux, and we gave that sum's delta function a Gaussian's standard deviation of 1.1 meV, which is four spacings of the lower half of the modes. The modes have Bose–Einstein statistics, and the structure is frozen at every temperature. Anharmonicity, the long free paths of sound waves, any electrons' heat and a film's interfaces are left out.", "known_error": "It usually reads low, and it failed its check on films. For about 55 bulk oxide glasses at room temperature, it gave a median 0.8 of the measured value, and 0.65 to 1.1 for eight in ten. About a quarter of those were measured as diffusivities, which we multiplied by our own heat capacities. For 19 oxide and nitride films the median was 0.8 too, but that range was 0.5 to 1.6, and it predicted the changes between one laboratory's films no better than assuming none. In–Zn and In–Ga–Zn oxides read 0.45 to 0.75, and no oxide of Hf or Zr could be checked. Other temperatures are nearly unchecked, and the cold values can be much lower still, as Si₃N₄'s was at 100 K.", "at_300_k_w_per_m_k": 0.852, "along_x_y_and_z_at_300_k_w_per_m_k": [0.899, 0.837, 0.819], "by_temperature_w_per_m_k": {"100 K": 0.416, "150 K": 0.573, "200 K": 0.695, "250 K": 0.786, "300 K": 0.852, "400 K": 0.935, "500 K": 0.982, "600 K": 1.01}}, "dielectric_response": {"method": "Perturbation theory in r²SCAN+rVV10 by our DFT code, on a shifted 2×2×2 mesh, with the ions' part from the harmonic modes at Γ. One soft mode can dominate that part in a cell.", "known_error": "These weren't themselves checked against measurements. In 356 oxide cells both constants were a median 2% above those of a method in VASP, whose static constant erred by about 25% against measured oxides. That one was 1.6 to 1.8 times too high for five of nine films with much La or Zr, and only 0.4 to 0.6 of the four highest measured constants, those of Nb₂O₅, SrTa₂O₆, LaLuO₃ and a bismuth borate.", "electronic_dielectric_constant": 4.51, "static_dielectric_constant": 22.9, "mean_born_charges_e": {"Hf": 5.05, "O": -2.49, "Ta": 5.76}}, "run_times": ["r²SCAN+rVV10 relaxation, perturbation theory with a field and Allen–Feldman sums in our DFT code (101 atoms): 866 s on 16 vCPUs (AMD EPYC)."]}